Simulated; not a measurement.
{"series": "Defects on As's site in InAs, at a charge of +2, as scatterers of heat", "what_changes": "the guest", "about": "These values are gathered from the members' own records, and the series may have further members that aren't given here. A pair of members is compared in the methods that have both. The methods disagree on it if two put it in opposite orders, each by more than any stated margin, and it's otherwise too close to tell if one is within that margin. Signs are counted likewise. A percentage is null where the mean size is within the margin. Agreement between methods doesn't show that they're right.", "quantities": [{"quantity": "the thermal resistivity that 1e20 defects per cm³ add at 300 K, in m K/kW", "methods_and_checks": ["Each value is from VASP's force constants in that method, our T-matrix for one defect, and phono3py's Boltzmann equation, with our own sum over the three lowest branches. HSE06 and PBEsol take part of their force constants from r²SCAN, so the three aren't independent. Scattering by free carriers is left out, and for dopants that give them the measured added resistivity is typically four times r²SCAN's. For other impurities r²SCAN's is typically off by a factor of 1.6, either way. Both missed our pass mark of 1.5. Defects nearly always lower the conductivity, so the tally of signs says little here."], "members": [{"member": "H", "note": "In r²SCAN the guest has moved 1.0 Å off the site of the As that it replaces, so it isn't a plain substitution, and is more like an interstitial beside a vacancy.", "r²SCAN": 66.2, "HSE06": 60.0, "PBEsol": 75.4}, {"member": "F", "note": "It's rough in r²SCAN and PBEsol, for a reason that its own record gives. In r²SCAN the guest has moved 0.8 Å off the site of the As that it replaces, so it isn't a plain substitution.", "r²SCAN": 73.8, "HSE06": 62.3, "PBEsol": 79.8}, {"member": "Cl", "r²SCAN": 43.9, "HSE06": 51.5, "PBEsol": 42.4}, {"member": "Br", "r²SCAN": 32.7, "HSE06": 32.5, "PBEsol": 32.5}], "agreement": {"all methods": {"on_each_member's_sign": {"agree": 4, "disagree": 0}, "on_each_pair's_order": {"agree": 6, "disagree": 0}}, "HSE06 against r²SCAN": {"on_each_member's_sign": {"agree": 4, "disagree": 0}, "on_each_pair's_order": {"agree": 6, "disagree": 0}, "mean_difference": -2.58, "mean_absolute_difference_as_percent_of_the_mean_size": 11.8, "mean_absolute_difference_in_changes_between_members_as_percent_of_their_mean_size": 43.5}, "PBEsol against r²SCAN": {"on_each_member's_sign": {"agree": 4, "disagree": 0}, "on_each_pair's_order": {"agree": 6, "disagree": 0}, "mean_difference": 3.38, "mean_absolute_difference_as_percent_of_the_mean_size": 7.8, "mean_absolute_difference_in_changes_between_members_as_percent_of_their_mean_size": 26.3}}}, {"quantity": "the fall in the conductivity, as a mean over directions, at 300 K with 1e20 defects per cm³, in per cent", "methods_and_checks": ["Each value is from VASP's force constants in that method, our T-matrix for one defect, and phono3py's Boltzmann equation, with our own sum over the three lowest branches. HSE06 and PBEsol take part of their force constants from r²SCAN, so the three aren't independent. Scattering by free carriers is left out, and for dopants that give them the measured added resistivity is typically four times r²SCAN's. For other impurities r²SCAN's is typically off by a factor of 1.6, either way. Both missed our pass mark of 1.5. Defects nearly always lower the conductivity, so the tally of signs says little here."], "members": [{"member": "H", "note": "In r²SCAN the guest has moved 1.0 Å off the site of the As that it replaces, so it isn't a plain substitution, and is more like an interstitial beside a vacancy.", "r²SCAN": 62.6, "HSE06": 63.0, "PBEsol": 61.9}, {"member": "F", "note": "It's rough in r²SCAN and PBEsol, for a reason that its own record gives. In r²SCAN the guest has moved 0.8 Å off the site of the As that it replaces, so it isn't a plain substitution.", "r²SCAN": 65.1, "HSE06": 63.9, "PBEsol": 63.2}, {"member": "Cl", "r²SCAN": 52.6, "HSE06": 59.4, "PBEsol": 47.8}, {"member": "Br", "r²SCAN": 45.3, "HSE06": 48.0, "PBEsol": 41.2}], "agreement": {"margin": 1.0, "all methods": {"on_each_member's_sign": {"agree": 4, "disagree": 0}, "on_each_pair's_order": {"agree": 5, "disagree": 0, "too_close_to_tell": 1}}, "HSE06 against r²SCAN": {"on_each_member's_sign": {"agree": 4, "disagree": 0}, "on_each_pair's_order": {"agree": 5, "disagree": 0, "too_close_to_tell": 1}, "mean_difference": 2.18, "mean_absolute_difference_as_percent_of_the_mean_size": 4.9, "mean_absolute_difference_in_changes_between_members_as_percent_of_their_mean_size": 37.9}, "PBEsol against r²SCAN": {"on_each_member's_sign": {"agree": 4, "disagree": 0}, "on_each_pair's_order": {"agree": 6, "disagree": 0}, "mean_difference": -2.87, "mean_absolute_difference_as_percent_of_the_mean_size": 5.1, "mean_absolute_difference_in_changes_between_members_as_percent_of_their_mean_size": 20.9}}}, {"quantity": "the guest's mean stiffness against being moved alone, as a change in per cent from that of the atom that it replaces", "methods_and_checks": ["Each value is from VASP's force constants in that method, our T-matrix for one defect, and phono3py's Boltzmann equation, with our own sum over the three lowest branches. HSE06 and PBEsol take part of their force constants from r²SCAN, so the three aren't independent. Scattering by free carriers is left out, and for dopants that give them the measured added resistivity is typically four times r²SCAN's. For other impurities r²SCAN's is typically off by a factor of 1.6, either way. Both missed our pass mark of 1.5."], "members": [{"member": "H", "note": "In r²SCAN the guest has moved 1.0 Å off the site of the As that it replaces, so it isn't a plain substitution, and is more like an interstitial beside a vacancy.", "r²SCAN": -83.0, "HSE06": -84.0, "PBEsol": -82.0}, {"member": "F", "note": "It's rough in r²SCAN and PBEsol, for a reason that its own record gives. In r²SCAN the guest has moved 0.8 Å off the site of the As that it replaces, so it isn't a plain substitution.", "r²SCAN": -66.0, "HSE06": -68.0, "PBEsol": -65.0}, {"member": "Cl", "r²SCAN": -85.0, "HSE06": -87.0, "PBEsol": -85.0}, {"member": "Br", "r²SCAN": -78.0, "HSE06": -80.0, "PBEsol": -78.0}], "agreement": {"margin": 2.0, "all methods": {"on_each_member's_sign": {"agree": 4, "disagree": 0}, "on_each_pair's_order": {"agree": 5, "disagree": 0, "too_close_to_tell": 1}}, "HSE06 against r²SCAN": {"on_each_member's_sign": {"agree": 4, "disagree": 0}, "on_each_pair's_order": {"agree": 5, "disagree": 0, "too_close_to_tell": 1}, "mean_difference": -1.75, "mean_absolute_difference_as_percent_of_the_mean_size": 2.2, "mean_absolute_difference_in_changes_between_members_as_percent_of_their_mean_size": 4.8}, "PBEsol against r²SCAN": {"on_each_member's_sign": {"agree": 4, "disagree": 0}, "on_each_pair's_order": {"agree": 5, "disagree": 0, "too_close_to_tell": 1}, "mean_difference": 0.5, "mean_absolute_difference_as_percent_of_the_mean_size": 0.6, "mean_absolute_difference_in_changes_between_members_as_percent_of_their_mean_size": 6.5}}}]}